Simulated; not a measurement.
{"formula": "Cu3VTe2Se2", "space_group": "Cmm2", "property": "piezoelectric response", "method": {"name": "r²SCAN, from the Berry phases and stresses of strained cells, the Born charges and the vibrations at Γ, at 0 K", "program": "dft", "known_error": "In our tests of r²SCAN on three crystals like wurtzite, d₃₃ was 2 to 20% from the measured one, and a soft crystal's coefficients, or those whose electrons' and atoms' parts largely cancel, can be much further off."}, "notes": ["The coefficients are the independent ones of one domain, in Voigt's notation, with x along a and y in the plane of a and b. e is for a held strain, and d for a free crystal. Both change sign in the inverted crystal.", "The values leave out spin–orbit coupling.", "The remaining notes are on the crystal's structure and ground state.", "r²SCAN puts Cu's and Ag's filled d levels too high, so such a compound's gap is typically 0.6 to 1.1 eV too narrow, and can close."], "values": {"largest_longitudinal_e_C_per_m2": 0.2, "largest_longitudinal_d_pC_per_N": 4.4, "largest_shear_d_pC_per_N": 8.2, "size_of_hydrostatic_d_pC_per_N": 1.6, "largest_longitudinal_g_mV_m_per_N": 52.1, "largest_thickness_coupling_k2_percent": 0.8, "largest_shear_thickness_coupling_k2_percent": 1.6, "largest_clamped_film_e31f_C_per_m2": 0.19, "largest_harvesting_figure_GPa": 0.43, "e_C_per_m2": {"e15": 0.14, "e24": -0.17, "e31": 0.03, "e32": -0.19, "e33": 0.0}, "d_pC_per_N": {"d15": 7.4, "d24": -8.2, "d31": 1.2, "d32": -3.6, "d33": 0.7}, "elastic_constants_GPa": {"C11": 78.2, "C12": 22.2, "C13": 21.3, "C22": 63.4, "C23": 20.1, "C33": 67.4, "C44": 20.4, "C55": 19.4, "C66": 24.1}}, "structure": {"cell": {"a": 8.005, "b": 8.27, "c": 5.734}, "sites": [["Cu", "2a", 0, 0, 0], ["Cu", "4c", 0.25, 0.25, 0.4843], ["V", "2a", 0, 0, 0.4897], ["Te", "4d", 0.2613, 0, 0.7469], ["Se", "4e", 0, 0.2317, 0.2541]], "relaxed_in": "r²SCAN", "starting_structure": "a calculated one from the Materials Project"}, "ground_state": {"method": "r²SCAN", "program": "dft", "energy_above_hull_meV_per_atom": 2, "magnetic_order": "none"}, "notes_on_the_results": {"notes": ["The longitudinal e is largest in size along (x, y, z) = (0.00, 0.82, 0.58), at −0.20 C/m². Of that, +0.18 comes from the electrons with the atoms held, and −0.38 from the atoms' shifts, to which the vibration at 123 cm⁻¹ (54% Se, 27% Cu and 11% Te, by kinetic energy) gives −0.19.", "A plate's most nearly longitudinal thickness vibration has a coupling k² of up to 0.8%, with the plate's normal along (x, y, z) = (0.00, 0.82, 0.57). Along it, the static permittivity with the cell held is 9.4, and the stiffness against stretching is 63 GPa. A shear thickness vibration's k² is up to 1.6%, with the normal along b. Its motion is along (x, y, z) = (0.00, 0.00, 1.00), with an e of 0.17 C/m² in size and a stiffness at zero field of 20.4 GPa. The static permittivity along that normal is 9.5.", "In a film that its substrate holds in the plane, the transverse coefficient e₃₁,f, which is the charge on its faces for a stretch in the plane, is up to 0.19 C/m² in size, with the film's normal along (x, y, z) = (0.31, 0.00, 0.95). With that normal, e₃₁,f is −0.19 C/m² for a stretch along (x, y, z) = (0.00, 1.00, 0.00), against −0.02 for one across that. Of the −0.19, +0.15 comes from the electrons with the atoms held, and −0.34 from the atoms' shifts, to which the vibration at 117 cm⁻¹ (54% Te, 26% Cu and 16% Se, by kinetic energy) gives −0.17. The harvesting figure e₃₁,f²/ε is up to 0.43 GPa, with the normal along (x, y, z) = (0.26, 0.00, 0.96), where the film's relative permittivity is 9.3.", "In size, the largest longitudinal d is 4.4 pC/N, along (x, y, z) = (0.00, 0.83, 0.56). The largest voltage coefficient g of a plate with electrodes on its faces, which is d over the free crystal's permittivity, both along its normal, is 52.1 mV m/N, along (x, y, z) = (0.00, 0.83, 0.56). The largest shear coefficient of any cut is 8.2 pC/N in size, with the field along b, and the shear in a plane that contains the field. The hydrostatic coefficient, which is the polarisation that an equal pressure on all sides gives, is 1.6 pC/N in size. For a field along the polar axis, in whichever sense gives the larger result, the least of the three principal strain coefficients is −1.2 pC/N."]}, "run_times": {"this_property": ["r²SCAN DFPT Γ-point phonons, permittivity and Born charges with their ground state (8 atoms, 128 k-points, further k-points of its own for the field's response): 68 s on 16 vCPUs (AMD EPYC).", "r²SCAN single point with Berry-phase polarisation, 7 runs (8 atoms, 6×6×6 k-mesh): 32 to 47 s each on 4 vCPUs (Intel Xeon), summing to 4.8 min.", "Together these used 37 vCPU-minutes."]}}